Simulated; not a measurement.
{"formula": "Cs3(BH4)(B12H12)", "space_group": "P23", "property": "elastic stiffness", "method": {"name": "r²SCAN, from the stresses under small strains with the atoms relaxed, at 0 K", "program": "dft", "known_error": "In our tests of r²SCAN on semiconductors and insulators without moments, the bulk modulus was typically 6% from the measured one (167 crystals), and the shear modulus 4%, mostly too high (57)."}, "notes": ["The remaining notes are on the crystal's structure and ground state.", "The gap in r²SCAN is typically 20 to 30% too narrow, by our tests."], "caution": "Some of these results are doubtful; see the notes after them.", "structure": {"cell": {"a": 7.804}, "sites": [["Cs", "3c", 0, 0.5, 0.5], ["B", "1b", 0.5, 0.5, 0.5], ["B", "12j", 0, 0.1132, 0.184], ["H", "4e", 0.4089, 0.4089, 0.4089], ["H", "12j", 0, 0.1893, 0.3166]], "relaxed_in": "r²SCAN", "starting_structure": "a calculated one from the Materials Cloud three-dimensional crystals database, as copied in the data set Massive Atomic Diversity"}, "values": {"bulk_modulus_GPa": null, "shear_modulus_GPa": null, "young_modulus_GPa": null, "poisson_ratio": null, "elastically_stable": null, "elastic_constants_GPa": null, "density_g_per_cm3": 1.94}, "ground_state": {"method": "r²SCAN", "program": "dft", "energy_above_hull_meV_per_atom": 33, "magnetic_order": "none"}, "notes_on_the_results": {"notes": ["A strain of about 1% moves atoms by up to 2.26 Å, and that cell ends about 17 meV per atom below the relaxed crystal. So the crystal is unstable, or only a small barrier keeps it from a lower structure, and there are no reliable elastic constants. Atoms of the site H2, counting that element's sites in the structure's order, move furthest, one of them roughly along [101], under the strain ε₂ = +1%, ε₅ = −1.5%.", "A linear fit to the stresses all the same gives, in GPa, C₁₁ = −1.2, C₁₂ = −2.8, C₄₄ = 12.2 (atoms relaxed under strains of about 1%). By those the crystal would be mechanically unstable. These numbers may be far off, and don't count as results.", "That fit includes the lower structure's stress, so its numbers aren't this crystal's."]}, "run_times": {"this_property": ["r²SCAN relaxation in a fixed cell for the elastic constants, 2 runs (32 atoms, 54 k-points): 61 s (11 steps) and 62 s (12 steps) on 16 vCPUs (AMD EPYC)."]}}